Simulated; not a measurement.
{"formula": "Ba4Sm4Zn3PtO15", "space_group": "P6_3mc", "property": "refractive index and optical absorption", "method": {"name": "r²SCAN by independent particles, moved to HSE06's gap, without excitons, local fields, phonons or spin–orbit coupling", "program": "our DFT code", "known_error": "We have no test with 4f electrons held in the core, and in our tests on 54 other crystals with direct gaps over 1.2 eV, it missed the refractive index measured below the gap by 3% on average."}, "notes": ["If p, d or f levels of Pt form a band edge, spin–orbit coupling mixes them, which can brighten a weak or forbidden transition, though not one that parity forbids. The 4f electrons of Sm are held in the core, so every transition from or to them is missing, and the real crystal can absorb light below these onsets.", "If this gap lies between the filled and the empty d levels of Pt, excitations within that shell can absorb light far below it.", "The onsets share the error of HSE06's gap. We have no test on such crystals, and in our tests on nine compounds of Pd, Pt or Ir without moments, none an oxide, fluoride or chloride, HSE06 missed the measured gap by 0.3 eV on average, either way.", "The remaining notes are on the crystal's structure and ground state.", "Sm is calculated as trivalent, with its 4f electrons held in the core, so their moment and levels are left out. Its PAW file is pslibrary's, regenerated with an added f projector that was set by agreement with VASP.", "Sm's empty 4f level may really lie below the conduction band, and narrow the gap.", "The gap in r²SCAN is usually too narrow, unless a real 4f level lies inside it.", "With spin–orbit coupling a gap in r²SCAN is usually too narrow, so it needn't be nearer the real one than the gap without.", "The ground state's values with spin–orbit coupling are our DFT code's without it, plus the changes that VASP finds in r²SCAN, since our DFT code can't add it with our PAW files that hold 4f electrons in the core."], "caution": "Some of these results are doubtful; see the notes after them.", "values": {"refractive_index_at_long_wavelengths": 2.04, "electronic_permittivity": 4.18, "refractive_index_at_589_nm": 2.09, "refractive_index_at_589_nm_by_polarisation": {"across c": 2.08, "along c": 2.1}, "birefringence_at_long_wavelengths": 0.016, "birefringence_at_589_nm": 0.017, "abbe_number": 32, "onset_of_direct_absorption_at_1_per_μm_eV": 4.37, "onset_above_band_gap_eV": 0.08, "onset_of_direct_absorption_at_10_per_μm_eV": 5.03, "direct_absorption_at_589_nm_per_μm": 0, "efficiency_of_an_ideal_solar_cell_0.5_μm_thick_by_direct_absorption_percent": 0.0}, "structure": {"cell": {"a": 11.676, "c": 6.721}, "sites": [["Ba", "2b", "1/3", "2/3", 0], ["Ba", "6c", 0.1722, 0.8278, 0.3172], ["Sm", "2a", 0, 0, 0.4964], ["Sm", "6c", 0.477, 0.523, 0.662], ["Zn", "6c", 0.1715, 0.8285, 0.8341], ["Pt", "2b", "1/3", "2/3", 0.4771], ["O", "6c", 0.0834, 0.9166, 0.7285], ["O", "6c", 0.2509, 0.7491, 0.6498], ["O", "6c", 0.4173, 0.5827, 0.3181], ["O", "12d", 0.057, 0.3954, 0.9616]], "relaxed_in": "r²SCAN", "starting_structure": "a measured one from the Crystallography Open Database"}, "ground_state": {"method": "r²SCAN", "program": "our DFT code", "energy_above_hull_meV_per_atom": 0, "magnetic_order_without_4f_moments": "none"}, "notes_on_the_results": {"notes": ["Every transition is moved up by 1.28 eV, which makes the least direct gap 4.32 eV, as in HSE06. The band gap in HSE06 is 4.29 eV, and without phonons nothing is absorbed between the two.", "The transition across r²SCAN's least direct gap, at K, is forbidden or nearly so: its Kane energy 2|p|²/m is under 0.01 eV. The first transition at that point whose mean Kane energy is 1 eV or more lies 1.09 eV higher.", "The polarisations' onsets lie close together: their spread, from where one reaches 1 per μm to where all do, is 0.02 eV.", "Up to 11 eV, the mean ε₂, smoothed by 0.1 eV, has peaks of 0.34 at 4.5 eV, 6.0 at 7.8 eV, 5.2 at 8.6 eV and 5.0 at 9.6 eV.", "Spin–orbit coupling, which is left out, narrows the least direct gap by an estimated 0.15 eV, and may move the onsets by as much.", "The remaining notes are on the crystal's structure and ground state.", "The ground state's band edges weren't searched for again with spin–orbit coupling, so its gap with that may be too wide."]}, "run_times": {"this_property": ["Our DFT code, HSE06 single point with band energies (54 atoms, 16 k-points, bands at 4 k-points): 8.2 min on 32 vCPUs (AMD EPYC).", "Our DFT code, r²SCAN single point with independent-particle optics (54 atoms, 45 k-points, 484 bands, k·p interpolation between the k-points): 1.8 min on 16 vCPUs (AMD EPYC).", "Our DFT code, r²SCAN single point with independent-particle optics (54 atoms, 45 k-points, 1 k-point for the optics, 176 empty bands): 94 s on 16 vCPUs (AMD EPYC).", "Together these used 5.3 vCPU-hours."]}}